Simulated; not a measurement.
{"formula": "MgSn2O3", "space_group": "Pnma", "property": "point defect", "of": {"defect": "F on O's site", "site": ["O", "4c", 0.0409, 0.25, 0.2675]}, "method": {"name": "r²SCAN supercell at one k-point, searched from several starting structures in PBEsol, corrected for its size, and set against HSE06's band edges", "program": "VASP 6.6.1, with our DFT code for the band edges and the permittivity, and pydefect 0.10.1 for the correction"}, "notes": ["Only the nearest neighbours are listed, so longer bonds may be left out.", "The remaining notes are on the crystal's structure and ground state.", "The gap in r²SCAN is typically 20 to 30% too narrow, by our tests."], "caution": "Some of these results are doubtful; see the notes after them.", "structure": {"cell": {"a": 6.298, "b": 3.62, "c": 16.485}, "sites": [["Mg", "4c", 0.2205, 0.25, 0.1681], ["Sn", "4c", 0.2677, 0.25, 0.5037], ["Sn", "4c", 0.3571, 0.25, 0.8326], ["O", "4c", 0.0409, 0.25, 0.2675], ["O", "4c", 0.088, 0.25, 0.0513], ["O", "4c", 0.1771, 0.25, 0.6346]], "relaxed_in": "r²SCAN", "starting_structure": "a calculated one from the Open Quantum Materials Database"}, "values": {"host_band_gap_eV": 1.62, "stable_charges": [1, 0], "further_charges_may_be_stable": true, "transition_levels": [{"charges": "+1/0", "above_valence_band_eV": null, "below_conduction_band_eV": null}], "formation_energy_with_fermi_level_at_valence_band_top_eV": {"+1": 0.06, "0": null, "-3": 6.22}, "formation_energy_with_fermi_level_in_mid_gap_eV": 0.87, "growth_for_these_energies": {"favours_the_defect": "most", "chemical_potentials_from_elements_at_0_K_eV": {"F": -4.16, "O": -2.8}, "in_equilibrium_with": ["the phases into which the crystal would decompose, in its place", "elemental Sn", "solid Mg₂SnO₄ from Alexandria", "solid MgF₂ from the Materials Project"]}, "unpaired_electrons": {"+1": 0, "0": 1}}, "ground_state": {"method": "r²SCAN", "program": "our DFT code", "energy_above_hull_meV_per_atom": 101, "magnetic_order": "none"}, "notes_on_the_results": {"notes": ["Charges from +1 to −3 were calculated, in a supercell of 96 atoms whose images lie 9.6 Å apart. There, at one mean-value k-point, away from Γ, VASP relaxed 22 defect structures with PBEsol, and then, with r²SCAN, the best at each charge that the defect held. A relaxation stops, often at its first step in the second functional, once it is predicted to gain under 4 meV more in the first or 8 meV in the second, and that gain is counted. One that runs out of steps may have up to 50 meV left. The size correction (after Kumagai and Oba) uses a static permittivity of 12 to 20 by axis. Of three sites it is on the one that is lowest at a charge of +1, by 0.18 and 0.28 eV in PBEsol. Its other charges were started only there, and on another site its levels may differ.", "Aligned by the mean electrostatic potential, HSE06's valence-band top lies 0.23 eV below r²SCAN's, and its conduction-band bottom 0.12 eV above r²SCAN's, whose gap is 1.27 eV with the supercell's settings. These values leave out spin–orbit coupling, which hardly changes the ground state's gap. Unless it is said below, a deep level stays put while those edges move, so its depth changes by that edge's shift.", "It isn't known whether the defect can turn negative.", "At a charge of +1, it has 2 Mg at 1.95 to 2.45 Å, where O had 2 Mg at 1.99 to 2.28 Å and 2 Sn at 2.20 Å (of which 2 Sn are now 2.52 Å away). At a charge of 0 the defect has the localised electron. 38% of its orbital is on one Sn, with 16% on another Sn nearby. The first Sn's 2 bonds to O, of 2.08 to 2.13 Å, lengthen by 0.05 Å. Farther out, one F at 2.52 Å moves most, by 0.48 Å outwards.", "At a charge of −3 it or the atoms near it can rearrange, but the best such structure that was found misses being stable by 0.07 eV where it comes nearest: it has 2 Mg at 1.95 to 2.16 Å, where O had 2 Mg at 1.99 to 2.28 Å and 2 Sn at 2.20 Å (of which 2 Sn are now 2.87 to 2.98 Å away), and lies 1.0 Å off the site, and 2 O atoms have moved 0.7 to 0.8 Å away from the defect's site.", "These energies put the crystal 101 meV per atom above its competing phases of other formulas, so it is taken as level with them, which narrows the chemical potentials' range or fixes them.", "The following capture's numbers are only for information, and aren't settled, since the energy of one of its two charges isn't. At a charge of 0 the defect can capture a hole from the valence-band top, which frees 1.22 eV. The atoms then move, by 3.0 amu^½ Å in mass-weighted distance, and give 0.51 eV to phonons, so the emission peaks at 0.71 eV. Of that relaxation, 0.13 eV is the correction for the cell's size, mostly for the ions' polarisation beyond it. The motion and its forces are only those within the cell. By the forces that set off that motion, the phonons' mean energy is 42 meV, and so the Huang–Rhys factor is 12. That makes the band 0.34 eV wide at half its height in the cold, and 0.42 eV at 300 K. The two states' parabolas cross 0.25 eV up, which is the classical barrier to capture without light. Any error in HSE06's gap passes into these energies.", "At a charge of −1 the extra electrons spread widely from each of the search's usual starting structures that settled in PBEsol, whose conduction band lies too low. So four distorted starting structures were relaxed again at a k-point where that band lies 0.27 eV higher. None gave a settled structure with those electrons localised in the gap. A DX centre isn't ruled out.", "At a charge of 0 the electron is loosely trapped. In our tests such ones came out up to 1.1 eV deeper than in HSE06, so that charge's energy and levels aren't settled.", "These numbers aren't settled, and are only for information. With the Fermi level at the valence-band top, the formation energy came out at 1.28 eV at a charge of 0. A localised carrier's energy is from an orbital of the distorted cell without it, and moves with its band edge from r²SCAN to HSE06. Counted from the valence-band top, the runs put the level (+1/0) at 1.22 eV.", "F₂ and O₂ are taken as no richer than at 1000 K and 1 bar, and all else is at 0 K. No growth is in equilibrium with so unstable a crystal. Its own atoms' chemical potentials are on average 0.10 eV higher than those that are used, and one element's may be many times that, which would shift the formation energies, but not the levels."], "on_the_method": {"known_error": "Twenty donors' levels were 0.15 eV from measured ones on average, but the seven deeper than 0.1 eV were 0.4 off and the worst 1.4; formation energies were 0.5 eV off for Schottky and Frenkel pairs, nearly all in halides, and a like calculation of neutral oxygen vacancies was 0.8 eV off."}}, "run_times": {"this_property": ["Our DFT code, r²SCAN single point (24 atoms, 30 k-points): 14 s on 4 vCPUs (AMD EPYC).", "Our DFT code, HSE06 single point with band energies (24 atoms, 64 k-points, bands at 1 k-point): 2.7 min on 32 vCPUs (AMD EPYC).", "Our DFT code, r²SCAN single point with band energies (24 atoms, 64 k-points, bands at 4 k-points): 30 s on 4 vCPUs (AMD EPYC).", "Our DFT code, r²SCAN DFPT Γ-point phonons, permittivity and Born charges with their ground state (24 atoms, 48 k-points, 231-point k-mesh for the density and further k-points of its own for the field's response): 4.8 min on 16 vCPUs (AMD EPYC).", "pydefect, finite-size charge corrections, 28 runs: 2 to 6 s each on 4 vCPUs, summing to 82 s.", "Its runs, timed or not, include those on the perfect crystal, and any on an element, but not those behind its hull of competing phases."]}}